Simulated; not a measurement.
{"formula": "SrAg2InGe", "space_group": "Imm2", "property": "surface energy and work function", "of": {"face": "(0 1 1)", "terminations": ["half a plane of Sr, with Ag at 0.96 Å beneath it as cut", "half a plane of Sr, with In at 1.07 Å beneath it as cut"]}, "method": {"name": "r²SCAN on a slab", "program": "dft", "known_error": "In our r²SCAN tests, work functions were 0.2 eV too low on average and up to 0.7 (37 faces of 16 crystals), and five elements' mean surface energies within 21% of measurement; compounds' are untested."}, "notes": ["The surface stress is rough: in our test on one face of a metal, it went from 0.8 to 1.9 N/m with the mesh and the thickness.", "The cut leaves half of one plane on each side, and a face that ends in a whole plane can have very different values.", "The slab's two sides differ, so its energy and stress are their means, and any pair of numbers is in the order of the terminations.", "The slab is bare and stoichiometric. A learned potential (PET-OMat) chose its cut and starting positions, from which r²SCAN relaxed it, with its middle held. A reconstruction may have been missed, and no other thickness was tried."], "values": {"mean_surface_energy_J_per_m2": 0.9, "work_function_eV": [2.63, 2.91], "mean_tensile_surface_stress_averaged_over_directions_N_per_m": 0.1, "outer_atoms_move_out_from_slab_middle_A": [{"Sr": -0.37}, {"Sr": -0.33}]}, "structure": {"cell": {"a": 4.342, "b": 4.557, "c": 11.819}, "sites": [["Sr", "2a", 0, 0, 0], ["Ag", "2a", 0, 0, 0.3858], ["Ag", "2b", 0, 0.5, 0.7259], ["In", "2b", 0, 0.5, 0.2476], ["Ge", "2a", 0, 0, 0.6033]], "relaxed_in": "r²SCAN", "starting_structure": "a calculated one from the Alexandria database", "slab": {"atoms": 40, "thickness_A": 17.0, "surface_cell": {"a": 6.7, "b": 8.68, "gamma": 108.9}}}, "ground_state": {"method": "r²SCAN", "program": "dft", "energy_above_hull_meV_per_atom": 21, "magnetic_order": "none"}, "notes_on_the_results": {"notes": ["The cut breaks 10.9 Ag–In (2.80 to 3.16 Å), 10.9 Sr–Ag (3.42 to 3.44 Å), 7.3 Sr–Ge (3.38 Å), 7.3 Sr–In (3.69 to 3.71 Å) and 3.6 Ag–Ge (2.70 Å) bonds per nm², besides 3.6 Sr–Ag (3.96 Å) contacts, for the two new faces together.", "Another cut of this face gives 0.86 J/m², as the mean of its two sides."]}, "run_times": {"this_property": ["The learned potential PET-OMat, first guess at the structure, which DFT may not use (5 atoms): 9 s on 4 vCPUs (Intel Xeon).", "The learned potential PET-OMat, screening and relaxations of candidate slabs, 3 runs (at most 112 atoms): from 27 s (1 face) to 2.8 min (12 faces) on 16 vCPUs, summing to 3.8 min.", "r²SCAN relaxation in a fixed cell, 6 runs (cell with vacuum): from 41 s (15 atoms, 72 k-points, 4 steps) to 3.6 min (50 atoms, 16 k-points, 6 steps) on 16 vCPUs (Intel Xeon), summing to 12 min.", "r²SCAN single point, 10 runs: from 14 s (5 atoms, 2,704 k-points) to 6.7 min (40 atoms, 63 k-points, cell with vacuum) on 16 vCPUs, summing to 18 min.", "r²SCAN single point, 2 runs (5 atoms): 2.1 min (1,656 k-points) and 2.2 min (1,716 k-points) on 4 vCPUs (Intel Xeon).", "Together these used 9.3 vCPU-hours.", "These runs were for 6 cuts of its faces together."]}}